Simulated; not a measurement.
{"formula": "Cs2NaTiF6", "space_group": "C2/m", "property": "magnetic ground state among collinear orders", "method": {"name": "r²SCAN+U (U = 1.4 eV on Ti)", "program": "dft", "known_error": "On oxides and halides with a U in our tests, it told rightly whether a magnet has a net moment or is an antiferromagnet in 158 of 184, missed measured ordered moments by 0.3 μB on average, and gave an order to 10 of 11 that really have none. Its competing phases and elements may have used any of our builds. Put on one zero, their energies agreed within 0.13 meV per atom in nine of ten, but about one magnetic run in fifty ended in another state."}, "notes": ["The moments are spins alone, and a site's is that within a sphere whose radius is about 0.4 of its atom's shortest bond.", "A label such as Ti1 counts that element's sites, in the structure's order.", "In our tests on five chlorides and bromides, the gap in r²SCAN with a U was up to 1.5 eV too narrow. We have tested no fluoride, whose gap may be several eV too narrow.", "A U can give moments to a compound with one d electron that really has none, as it does the metal SrVO₃, and VO₂, whose ions really pair.", "With a U, an order of the d orbitals can distort a crystal far more than it really does."], "caution": "Some of these results are doubtful; see the notes after them.", "values": {"magnetic_order": "ferromagnetic", "kind_of_order_is_decided_in_this_method": false, "net_moment_μB_per_formula_unit": 1.0, "magnetisation_T": 0.067, "site_moments_μB": {"Ti1": 0.72, "Ti2": 0.72}}, "structure": {"cell": {"a": 10.856, "b": 6.289, "c": 15.175, "beta": 90.34}, "sites": [["Cs", "4i", 0.0056, 0, 0.7512], ["Cs", "4i", 0.3302, 0, 0.3966], ["Cs", "4i", 0.3333, 0, 0.0889], ["Na", "2a", 0, 0, 0], ["Na", "4i", 0.3371, 0, 0.6437], ["Ti", "2c", 0, 0, 0.5], ["Ti", "4i", 0.3363, 0, 0.8401], ["F", "4i", 0.1549, 0, 0.5738], ["F", "4i", 0.1825, 0, 0.9142], ["F", "4i", 0.4817, 0, 0.7581], ["F", "8j", 0.0729, 0.2283, 0.4274], ["F", "8j", 0.0912, 0.2681, 0.0889], ["F", "8j", 0.2338, 0.2829, 0.2403]], "relaxed_in": "r²SCAN+U (U = 1.4 eV on Ti)", "starting_structure": "a measured one from the Crystallography Open Database"}, "ground_state": {"method": "r²SCAN+U", "program": "dft", "energy_above_hull_meV_per_atom": 0}, "notes_on_the_results": {"notes": ["The lowest orders that were compared lie within 1 meV per magnetic atom of each other, so in this method the crystal would order only below about 10 K, if at all, unless other pairs of spins couple more strongly.", "The crystal's relaxation began in space group P-3m1 with 30 atoms in the primitive cell, and didn't keep that symmetry.", "The magnetic order is undecided, since the lowest states are too close to rank with confidence. One of them has opposed spins and no net moment, and the values are for another.", "This is the lowest state found from 14 collinear starts. With the full k-points, and relaxed only where that promised a gain, the best other state, in which the share of pairs that are opposed is none of Ti2–Ti2 at 6.00 Å, all at 6.09 Å and 1/3 of Ti1–Ti2 at 6.31 Å, lies within 0.1 meV per Ti of it.", "The electrons with a U may settle in several states, and this is the lowest that a search found in this cell. The orbitals with a U have less symmetry than the starting structure, and the atoms were free to follow."]}}